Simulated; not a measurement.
{"formula": "Na3Mg2SbO6", "space_group": "C2/m", "property": "orbital make-up of the electronic states", "method": {"name": "r²SCAN, with Löwdin's projections of the states", "program": "our DFT code", "known_error": "In our tests on 61 crystals, our DFT code and VASP agreed within 0.05 eV on a centre and 1 point on a share nine times in ten, but another choice of orbitals often changes a share by 10 to 60% of itself, and typically moves a centre by 0.1 eV, or by 0.3 for an early metal's d and 0.7 for a metal's p."}, "notes": ["Our DFT code projects the states on free atoms' orbitals, made orthogonal by Löwdin's method, and our own script averages over energy, so counts and shares are approximate.", "A shell's centre is the mean energy of the middle 80% of its filled states, over all its element's atoms, and its marks are the means around their 10% and 90% points. Its count includes its share of the bonds, so a formally empty shell has one too.", "What a shell has below the lowest energy that is counted, as in the 2s bands of N, O and F, is left out, so its count can be short.", "Energies are from the valence-band top, and states are counted down to −12 eV, or −17 for Sb 5s. A shell may have gaps between its marks, so its centre is a mean and needn't be a level. Weight in a distant band can pull a mark far out, and the centre too.", "The shares of the highest filled and the lowest empty state are means over any states that are degenerate with them. Those within 0.3 eV can differ, since a flatter band nearby can outweigh that state.", "These states are calculated without spin–orbit coupling, which would split Sb 5p.", "The remaining notes are on the crystal's structure and ground state.", "The gap in r²SCAN is typically 20 to 30% too narrow, by our tests."], "caution": "Some of these results are doubtful; see the notes after them.", "structure": {"cell": {"a": 5.326, "b": 9.219, "c": 5.652, "beta": 108.37}, "sites": [["Na", "2a", 0, 0, 0], ["Na", "4g", 0, 0.328, 0], ["Mg", "4h", 0, 0.1663, 0.5], ["Sb", "2d", 0, 0.5, 0.5], ["O", "4i", 0.2512, 0, 0.7028], ["O", "8j", 0.2265, 0.3413, 0.7038]], "relaxed_in": "r²SCAN", "starting_structure": "a calculated one, made by putting other elements into a structure from the Materials Project or the Crystallography Open Database and relaxing it with the learned potential PET-OMat"}, "values": {"filled_shells": {"Sb 5s": {"electrons_per_atom": 0.7, "centre_eV": -6.83, "lower_mark_eV": -6.9, "upper_mark_eV": -6.8}, "Sb 5p": {"electrons_per_atom": 1.1, "centre_eV": -3.67, "lower_mark_eV": -4.0, "upper_mark_eV": -3.0}, "O 2p": {"electrons_per_atom": 5.3, "centre_eV": -1.45, "lower_mark_eV": -3.8, "upper_mark_eV": -0.2}}, "shares_within_0.3_eV_of_the_valence_band_top_percent": {"O 2p": 98, "the rest": 2}, "shares_within_0.3_eV_of_the_conduction_band_bottom_percent": {"O 2p": 20, "Sb 5s": 15, "the rest": 66}, "shares_of_the_highest_filled_state_percent": {"O 2p": 99, "the rest": 1}, "shares_of_the_lowest_empty_state_percent": {"O 2p": 16, "Sb 5s": 14, "the rest": 71}}, "ground_state": {"method": "r²SCAN", "program": "our DFT code", "energy_above_hull_meV_per_atom": 0, "magnetic_order": "none"}, "notes_on_the_results": {"notes": ["The rest of the states lies in shells that aren't named, such as most elements' outer s, or in no orbital, as between the atoms. At the conduction-band bottom it is so large that the named shells are a poor description. Most metals' empty p shells aren't projected on, so their neighbours' counts and shares take in part of that weight."]}, "run_times": {"this_property": ["Our DFT code, r²SCAN single point with density of states (12 atoms, 180 k-points, 1,859-point k-mesh for the density of states): 32 s on 16 vCPUs (Intel Xeon)."]}}